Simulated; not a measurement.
{"guest": "Pd", "face": "δ-Ni₂Si(100)", "about": "Pd in place of Si, from the face inwards. That bears on whether it gathers at the face of a growing film of Ni2Si, or is buried in it. The face was cut from the crystal with a = 5.02, b = 3.71, c = 7.04 Å, with Ni outermost.", "method": "Plane-wave PAW DFT in VASP 6.6.1, with its usual datasets at 450 eV. rev-vdW-DF2 made the structures, from the proposals of the learned potential PET-MAD. RPBE, BEEF-vdW and r²SCAN+rVV10 are single points on those, with all lengths scaled to each one's own lattice. The face is an ideal one, in a small cell with no other defect, and energies are electronic unless they say otherwise. The slab is Ni40Si20, 11.9 Å thick with its lowest 24 atoms held, in a cell of 0.52 nm² by 25.6 Å. Its k-mesh is 3×3 for structures and 4×5 shifted for energies, which are extrapolated from a Gaussian smearing of 0.2 eV, and have a dipole correction. The slab's runs have no spin, and each state was tested for a magnet from one start in rev-vdW-DF2. As the clean slab relaxed, an atom moved by 0.44 Å from the ideal cut. Against rev-vdW-DF2's, lengths are +1.2% in RPBE, +0.7% in BEEF-vdW, -0.9% in r²SCAN+rVV10. The guest is counted from solid Pd, and the atom that it replaces from solid Si, which needn't be in equilibrium with this compound.", "search": "One Si atom was replaced in each of 3 of its planes. At each site, PET-MAD relaxed 32 starts up to 1.5 Å off the site, and DFT the lowest one or two that stayed within 2.4 Å of it and left the other atoms on theirs. Any structure in which whole planes of the film had slid was set aside, even if lower, since these values are for the unfaulted film. The guest may be lower between the atoms, on top of the face, or where a neighbour has filled the site, none of which is sought here, and nor is any barrier.", "known_errors": ["Our check against measurements, mostly quoted ones, had only lone atoms in pure metals, with no halogen and only two on a lattice site. It added the interstitials' zero-point energies. For the deepest H's energy against the enthalpy of solution in the bulk, in 14 cases (H), rev-vdW-DF2 was off by a mean 0.11 eV (24% of their mean size), and by 21% in the changes between them, which met our mark. The first figure is 42% in RPBE, 52% in BEEF-vdW and 23% in r²SCAN+rVV10. For the face's state against the deepest, beside the enthalpy of segregation, in 15 cases (C, S, Si and H), rev-vdW-DF2 was off by a mean 0.29 eV (23% of their mean size), and by 56% in the changes between them, which missed our mark. The first figure is 25% in RPBE, 25% in BEEF-vdW and 30% in r²SCAN+rVV10. Those on a lattice site were off by 0.70 eV (50%) and 0.75 eV (79%), against measurements that we had marked beforehand as weak.", "In random samples, the differences between a case's states and tops moved by a mean 0.01 eV (1% of their mean size) and at most 0.10 eV, in 174 cases, with two more k-points each way in rev-vdW-DF2. Lone atoms' formation energies then moved by a mean 0.01 eV (1% of their mean size) and at most 0.14 eV, in 171 cases. The Bader charges' grid wasn't tested.", "Our DFT code, a second code with its own datasets, differed on the energies between states and tops by a mean 0.02 eV (1% of their mean size) and at most 0.14 eV, in 122 cases, and in r²SCAN+rVV10 by a mean 0.02 eV (1% of their mean size) and at most 0.15 eV, in 122 cases. It didn't repeat the formation energies.", "On lattice sites, a larger slab moved those differences in rev-vdW-DF2 by a mean 0.11 eV (13% of their mean size) and at most 0.53 eV, in 18 cases, and the formation energies by a mean 0.09 eV (5% of their mean size) and at most 0.59 eV, in 20 cases.", "Between the atoms, a larger slab moved those differences in rev-vdW-DF2 by a mean 0.08 eV (4% of their mean size) and at most 0.37 eV, in 9 cases, and the formation energies by a mean 0.05 eV (4% of their mean size) and at most 0.20 eV, in 9 cases.", "With three times the starts, on the same potential, 1 of 119 states and 1 of 15 tops were new or over 0.05 eV lower."], "sites": [{"site_under_the_outermost_atoms_Å": 0.6, "the_guest_lies": "in the site", "formation_energy_eV": {"rev-vdW-DF2": 2.18, "RPBE": 2.03, "BEEF-vdW": 2.05, "r²SCAN+rVV10": 2.45, "range": "0.42 eV, 19% of their mean size", "signs": "agree"}, "energy_over_that_at_3.5_Å_eV": {"rev-vdW-DF2": 0.0, "RPBE": -0.05, "BEEF-vdW": -0.11, "r²SCAN+rVV10": 0.0, "range": "0.11 eV, of values near zero", "signs": "too near zero to tell"}, "in_rev-vdW-DF2": {"move_off_the_site_Å": 0.21, "height_over_the_clean_face's_outermost_atoms_Å": -0.8, "nearest_neighbours_Å": {"Ni": [2.39, 2.39, 2.43, 2.5, 2.5, 2.53, 2.61, 2.61]}, "bader_charge_e": -0.33, "largest_move_of_a_film_atom_Å": 0.19, "it_and_its_neighbours_Å": "Pd 0.00 0.00 -0.80; Ni 0.16 2.38 -0.69; Ni 2.05 -1.21 -0.69; Ni -2.11 -1.11 -1.24; Ni -2.12 1.03 0.02; Ni -0.35 -2.33 0.02; Ni 2.05 1.08 -1.82; Ni 0.31 -2.07 -2.36; Ni -1.54 1.42 -2.36"}}, {"site_under_the_outermost_atoms_Å": 3.1, "the_guest_lies": "in the site", "formation_energy_eV": {"rev-vdW-DF2": 2.25, "RPBE": 2.06, "BEEF-vdW": 2.14, "r²SCAN+rVV10": 2.5, "range": "0.44 eV, 20% of their mean size", "signs": "agree"}, "energy_over_that_at_3.5_Å_eV": {"rev-vdW-DF2": 0.07, "RPBE": -0.03, "BEEF-vdW": -0.03, "r²SCAN+rVV10": 0.04, "range": "0.10 eV, of values near zero", "signs": "too near zero to tell"}, "in_rev-vdW-DF2": {"move_off_the_site_Å": 0.17, "height_over_the_clean_face's_outermost_atoms_Å": -2.94, "nearest_neighbours_Å": {"Ni": [2.41, 2.47, 2.47, 2.53, 2.53, 2.54, 2.56, 2.58, 2.68, 2.68], "Si": [2.5]}, "bader_charge_e": -0.4, "largest_move_of_a_film_atom_Å": 0.69, "it_and_its_neighbours_Å": "Pd 0.00 0.00 -2.94; Ni 2.13 1.12 -3.10; Ni -0.30 -2.27 -3.85; Ni -2.05 1.04 -3.85; Si 1.30 0.69 -0.92; Ni 1.18 -1.78 -1.58; Ni -0.80 1.98 -1.58; Ni -2.18 -1.15 -2.34; Ni -0.68 -0.36 -0.50; Ni -0.35 -0.19 -5.50; Ni 1.97 -1.11 -4.38; Ni 0.19 2.26 -4.38"}}, {"site_under_the_outermost_atoms_Å": 3.5, "the_guest_lies": "in the site", "formation_energy_eV": {"rev-vdW-DF2": 2.18, "RPBE": 2.09, "BEEF-vdW": 2.17, "r²SCAN+rVV10": 2.45, "range": "0.36 eV, 16% of their mean size", "signs": "agree"}, "in_rev-vdW-DF2": {"move_off_the_site_Å": 0.22, "height_over_the_clean_face's_outermost_atoms_Å": -3.74, "nearest_neighbours_Å": {"Ni": [2.43, 2.46, 2.46, 2.47, 2.47, 2.47, 2.48, 2.6, 2.71, 2.71], "Si": [2.76]}, "bader_charge_e": -0.35, "largest_move_of_a_film_atom_Å": 0.24, "it_and_its_neighbours_Å": "Pd 0.00 0.00 -3.74; Ni 2.14 1.13 -3.58; Ni 1.53 -1.55 -4.89; Ni -0.41 2.14 -4.89; Ni -0.35 -0.19 -1.31; Ni -0.28 -2.30 -2.87; Ni -2.05 1.07 -2.87; Ni -2.13 -1.12 -4.36; Ni -0.34 -0.18 -6.31; Ni 0.19 2.29 -2.32; Ni 2.00 -1.14 -2.32; Si 1.61 0.85 -5.82"}}], "doubts": ["Some of these results are doubtful; see the notes after them."], "notes_on_the_results": {"doubts": ["The clean slab may be a magnet, as its test with spin gave no usable energy.", "The state at 3.1 Å has a whole plane of the film shifted sideways by 0.3 Å, so its energy may depend on the slab's size."]}, "run_times": ["rev-vdW-DF2 single points on a crystal at several volumes in VASP, 3 runs (1 to 12 atoms): 374 to 1,033 s each on 16 vCPUs (AMD EPYC).", "RPBE single points on a crystal at several volumes in VASP, 3 runs (1 to 12 atoms): 23 to 621 s each on 16 vCPUs (AMD EPYC).", "BEEF-vdW single points on a crystal at several volumes in VASP, 3 runs (1 to 12 atoms): 225 to 1,097 s each on 16 vCPUs (AMD EPYC, Intel Xeon).", "r²SCAN+rVV10 single points on a crystal at several volumes in VASP, 3 runs (1 to 12 atoms): 84 to 1,146 s each on 16 vCPUs (AMD EPYC).", "a search with the learned potential PET-MAD, 4 runs (60 atoms): 54 to 65 s each on 16 vCPUs (AMD EPYC, Intel Xeon).", "rev-vdW-DF2 relaxation of a slab in VASP, with the learned potential PET-MAD choosing the steps, 5 runs (60 atoms): 646 to 1,293 s each on 16 vCPUs (AMD EPYC, Intel Xeon).", "rev-vdW-DF2 single point on a slab in VASP, with Bader's charges by critic2, 4 runs (60 atoms): 460 to 766 s each on 16 vCPUs (AMD EPYC).", "RPBE, BEEF-vdW and r²SCAN+rVV10 single points on a slab in VASP, 4 runs (60 atoms): 2,465 to 4,085 s each on 16 vCPUs (AMD EPYC, Intel Xeon).", "rev-vdW-DF2 test for spin in VASP, 4 runs (60 atoms): 5,331 to 6,774 s each on 16 vCPUs (AMD EPYC)."]}